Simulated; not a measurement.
{"formula": "GdSn3", "space_group": "Pm-3m", "property": "electric field gradients and quadrupole couplings", "method": {"name": "r²SCAN", "program": "dft", "known_error": "In our tests on 74 crystals, none a known magnet or with a U, 83 quadrupole couplings lay typically 10% from the measured ones, but small ones can be far off, and in four salts with nearly degenerate d orbitals Fe's Mössbauer splittings were mostly 1.6 to 3 times too large."}, "notes": ["The gradients are for atoms at rest. Vzz is the tensor's principal value of largest size.", "Spin–orbit coupling is left out, which can move the gradients at and beside Gd and Sn. In our tests it moved some heavy elements' by next to nothing, and Bi's in Bi₂Se₃ by over half.", "The gradients are those of the magnetic state, whose order, uneven filling of the orbitals or slight distortion can give a site a gradient or an asymmetry that the structure's symmetry forbids. Where it makes a site's atoms differ, the largest is given.", "The remaining notes are on the crystal's structure and ground state.", "r²SCAN puts grey tin, the reference for Sn, about 0.1 eV per atom too far below white tin, the metal (against the real difference in Mehl et al., arXiv:2010.07168). So a metal's formation energy can be about 0.1 eV too high for each Sn atom, as our fit to measured intermetallics also finds, with a wide scatter. That changes its energy above the hull only where elemental Sn is a competing phase.", "r²SCAN can choose the wrong magnetic order in a metal."], "caution": "Some of these results are doubtful; see the notes after them.", "values": {"sites": {"Gd": {"Vzz_1e21_V_per_m2": null}, "Sn": {"Vzz_1e21_V_per_m2": 16.1, "asymmetry": 0.0, "Vzz_axis": "along ⟨100⟩"}}}, "structure": {"cell": {"a": 4.704}, "sites": [["Gd", "1a", 0, 0, 0], ["Sn", "3c", 0, 0.5, 0.5]], "relaxed_in": "r²SCAN", "starting_structure": "a measured one from the Crystallography Open Database"}, "ground_state": {"method": "r²SCAN", "program": "dft", "energy_above_hull_meV_per_atom": 46, "magnetic_order": "antiferromagnetic"}, "notes_on_the_results": {"notes": ["In 10²¹ V/m², Vzz comes out as −0.08 (asymmetry 0.00) at Gd. That isn't given as a value, since it changes much with the k-points.", "Among the atoms of Sn, Vzz lies along 3 different directions.", "By Löwdin's projections, Sn's p orbital along the axis of Vzz holds 0.72 electrons, and the two across it 0.91 each on average. These counts move charge from anions to cations, so they compare only between sites with like neighbours, and to about 0.03 electron. In our tests an imbalance of under 0.2 electron followed the gradient poorly."]}, "run_times": {"this_property": ["r²SCAN single point with electric field gradients, 2 runs (8 atoms, spin-polarised): 19 s (968 k-points) and 37 s (1,960 k-points) on 16 vCPUs (AMD EPYC).", "r²SCAN single point (8 atoms, 432 k-points, spin-polarised): 34 s on 4 vCPUs (AMD EPYC).", "Together these used 17 vCPU-minutes."]}}